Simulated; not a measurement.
{"compound": "Cu2(C5H10NSe2)4", "formula": "C20H40Cu2N4Se8", "g_per_mol": 1095.4, "ligands_with_charges_guessed_from_their_bond_lengths": {"C5H10NSe2": "CCN(CC)C(=[Se])[Se-], bound 2 by 2 Se, 2 by 2 Se to 2 metal atoms"}, "crystal": "The start is a measured structure (at 293 K, Bao et al., 2000, doi:10.1107/S0108270100005503; COD 2010972). As it's used here, it's in P2_1/c and is made of molecules, with 2 C20H40Cu2N4Se8 in a primitive cell.", "method": "Plane-wave PAW DFT in VASP 6.6.1, at 520 eV, without spin–orbit coupling. rev-vdW-DF2 relaxed the crystal, with its cell and in its starting symmetry unless a mode at Γ proved clearly unstable, and the free molecule. r²SCAN-D4, r²SCAN+rVV10 and, in all but the dearest crystals, PBE0-D4 are single points on those structures. The compound is taken to stay this crystal and to evaporate whole: melting, other crystal forms, the loss of a ligand and decomposition weren't calculated, so a value doesn't show that it can be sublimed. Each molecule is in a cube that keeps it over 9 Å from its images, with a dipole correction. The crystal's k-mesh is 2×2×1 for its energies, in a primitive cell of 9.5×10.8×16.1 Å, and repeats over at least 10.5 Å for its relaxation. PBE0's exact exchange is cut off at 7 Å in both phases. No other size of molecule was tried in the vapour. Its vibrations weren't calculated, so it has no vapour pressure, and the crystal's stability is untested.", "known_errors": ["In a check against measurements, rev-vdW-DF2 met our marks for enthalpies and temperatures, but missed our mark for changes between like compounds. They're mostly halides, carbonyls, cyclopentadienyls and β-diketonates, with no amide or alkoxide. Some vibrations, single points and gases' shapes were redone after its first scores.", "On 69 measured crystals the enthalpy's mean error was 13% in rev-vdW-DF2, 13% in r²SCAN-D4, 19% in r²SCAN+rVV10 and 11% in PBE0-D4, with biases of +8%, +3%, +17% and +3%. Part of that is the measurements', as two of one compound differ by 13% on average, in the 39 that have several. In rev-vdW-DF2 the change between 92 like pairs was off by 14 kJ/mol (81% of its mean size), with the right sign in 40 of the 53 changes of 10 kJ/mol or more.", "On 29, the kelvins at which a measured pressure is reached were off by 8%, 12%, 8% and 12%, in that order of methods, and the pressures by a mean 1.0, 1.6, 1.0 and 1.7 powers of ten. For the 16 metal-organics, hypothetical packings included, log10 of the calculated pressure over the measured one averaged +1.2, +1.9, +0.1 and +2.4, and 9 M(acac)3's entropies of sublimation were 12 to 20% too high, which r²SCAN+rVV10's high enthalpies offset.", "Hypothetical packings were off by 24% in 25 enthalpies and 15% in 6 temperatures, in rev-vdW-DF2. The worst temperature, ZrBr4's, was off by -44%.", "A second DFT program, our DFT code, repeated 44 early crystals' static energies on the same structures. It differed by a mean 1.5% in r²SCAN+rVV10, but was always lower in rev-vdW-DF2: by 4 to 7% for compounds with carbon, and by up to 18% for halides.", "In small crystals, 680 eV (six tested) or finer grids (five) moved the static energies by 0.6% at most. Another 3 Å on the least vacuum and the mesh's least repeat (eleven) moved them by up to 0.3%, or 2% in SbI3. A larger cell for the vibrations moved six crystals' entropies by up to 1.6%, and their lowest optical modes by up to 7%, but in 39 whose first cell had forces of over 0.04 eV/Å it moved the entropy by up to 6%, and in 17 of those a low mode by 10 to 58%. ", "For a random 30 early molecules of over 35 atoms, a longer search of the gas's shapes, from another seed, gained at most 0.6 kJ/mol (0.3% of the static energy). "], "spin": {"net_unpaired_electrons": "2", "about": "The lowest that was found in r²SCAN, for the molecule in its starting shape. It's held in both phases, with the crystal's molecules parallel. The others may differ in a metal's own spin, and so needn't be a ladder of couplings. The monomer's spin was chosen separately.", "others_in_kJ_per_mol_above_it": {"0 (opposed spins)": 0, "0": 38}}, "sublimation": [{"change": "Cu2(C5H10NSe2)4, crystal → Cu2(C5H10NSe2)4, gas", "static_energy_kJ_per_mol": {"rev-vdW-DF2": 270.9, "r²SCAN-D4": 246.2, "r²SCAN+rVV10": 275.3, "PBE0-D4": 254.4, "range": "29.1 kJ/mol, 11% of their mean size"}, "enthalpy_at_298_K_kJ_per_mol_guessed_as_2RT_less": {"rev-vdW-DF2": 266.0, "r²SCAN-D4": 241.3, "r²SCAN+rVV10": 270.4, "PBE0-D4": 249.5, "range": "29.1 kJ/mol, 11% of their mean size"}}, {"change": "1/2 Cu2(C5H10NSe2)4, crystal → CuC10H20N2Se4 (the monomer), gas", "static_energy_kJ_per_mol": {"rev-vdW-DF2": 175.6, "r²SCAN-D4": 161.6, "r²SCAN+rVV10": 177.6, "PBE0-D4": 170.5, "range": "16.0 kJ/mol, 9% of their mean size"}, "enthalpy_at_298_K_kJ_per_mol_guessed_as_2RT_less": {"rev-vdW-DF2": 170.7, "r²SCAN-D4": 156.7, "r²SCAN+rVV10": 172.7, "PBE0-D4": 165.5, "range": "16.0 kJ/mol, 10% of their mean size"}}], "parts_of_the_first_static_energy_kJ_per_mol": {"parting_the_rigid_molecules_in_rev-vdW-DF2": 282.4, "their_relaxing_in_the_gas_in_rev-vdW-DF2": -11.5, "the_D4_term_of_r²SCAN-D4": 138.4, "the_D4_term_of_PBE0-D4": 237.6}, "in_rev-vdW-DF2": {"mean_bonds_Å": {"measured": {"Cu–Se": 2.523}, "relaxed_crystal": {"Cu–Se": 2.518}, "gas": {"Cu–Se": 2.515}}, "crystal": {"density_g_per_cm3": 2.233, "short_contacts_between_molecules_Å": {"C···H": 2.69, "Se···H": 2.74, "C···C": 3.55, "Cu···C": 3.77}, "space_group": "P2_1/c", "hall_symbol": "-P 2ybc", "cell_Å_and_degrees": [9.532, 10.84, 17.038, 90.0, 112.275, 90.0], "fractional_sites": "Se 0.1524 0.7265 0.8871; Se 0.3045 0.5591 0.7917; Se 0.2206 0.4608 0.0426; Se 0.4375 0.3319 0.9693; Cu 0.3119 0.5383 0.9358; N 0.1254 0.7695 0.7173; N 0.3575 0.2271 0.1004; C 0.1840 0.6991 0.7858; C 0.3425 0.3217 0.0485; C 0.1441 0.9911 0.7546; C 0.0135 0.6585 0.5804; C 0.3784 0.2569 0.2494; C 0.3626 0.0137 0.0478; C 0.0386 0.8820 0.7177; C 0.1432 0.7395 0.6372; C 0.2767 0.2223 0.1589; C 0.4536 0.1194 0.1029; H 0.0771 0.0751 0.7509; H 0.2166 0.9739 0.8215; H 0.2162 0.0073 0.7181; H 0.0144 0.5680 0.6101; H 0.9034 0.7033 0.5681; H 0.0243 0.6437 0.5188; H 0.3124 0.2540 0.2902; H 0.4742 0.1922 0.2762; H 0.4252 0.3503 0.2517; H 0.4353 0.9318 0.0559; H 0.2669 0.9874 0.0655; H 0.3170 0.0397 0.9802; H 0.9676 0.8631 0.7545; H 0.9622 0.9005 0.6516; H 0.2538 0.6939 0.6527; H 0.1465 0.8278 0.6059; H 0.2336 0.1273 0.1571; H 0.1780 0.2841 0.1345; H 0.5061 0.0904 0.1698; H 0.5452 0.1499 0.0830"}, "gas": {"Cu2(C5H10NSe2)4": {"search": "The learned potential OrbMol-v2 relaxed 40 shaken starts, with any groups turned, and no other isomer tried. DFT relaxed the shape that it has in the crystal's start, and the potential's lowest. They ended within 0.3 kJ/mol.", "ligand_atoms_at_bonding_distance": "Cu has 5 Se (×2)", "dipole_D": 0.0, "structure_Å": "Se -1.750 0.110 3.698; Se -0.799 -2.510 2.273; Se 1.750 -0.110 -3.698; Se 0.799 2.510 -2.273; Se 1.218 1.815 2.063; Se -1.218 -1.815 -2.063; Se 1.715 -0.651 0.196; Se -1.715 0.651 -0.196; Cu -0.149 -0.200 1.804; Cu 0.149 0.200 -1.804; N -2.773 -2.469 4.320; N 2.773 2.469 -4.320; N 3.461 1.593 0.331; N -3.461 -1.593 -0.331; C -1.924 -1.753 3.571; C 1.924 1.753 -3.571; C 2.341 1.032 0.787; C -2.341 -1.032 -0.787; C -4.997 -1.443 4.736; C -1.923 -4.646 5.164; C 4.997 1.443 -4.736; C 1.923 4.646 -5.164; C 3.544 4.075 0.081; C 5.351 0.063 -0.204; C -3.544 -4.075 -0.081; C -5.351 -0.063 0.204; C -3.643 -1.837 5.321; C -2.866 -3.930 4.200; C 3.643 1.837 -5.321; C 2.866 3.930 -4.200; C 3.977 2.852 0.886; C 4.256 0.979 -0.743; C -3.977 -2.852 -0.886; C -4.256 -0.979 0.743; H -5.634 -1.002 5.517; H -4.862 -0.698 3.939; H -5.523 -2.317 4.320; H -0.881 -4.372 4.948; H -2.145 -4.385 6.211; H -2.027 -5.736 5.055; H 5.634 1.002 -5.517; H 4.862 0.698 -3.939; H 5.523 2.317 -4.320; H 0.881 4.372 -4.948; H 2.145 4.385 -6.211; H 2.027 5.736 -5.055; H 3.955 4.986 0.541; H 3.909 4.021 -0.957; H 2.448 4.151 0.056; H 5.930 -0.359 -1.040; H 6.047 0.605 0.454; H 4.908 -0.769 0.363; H -3.955 -4.986 -0.541; H -3.909 -4.021 0.957; H -2.448 -4.151 -0.056; H -5.930 0.359 1.040; H -6.047 -0.605 -0.454; H -4.908 0.769 -0.363; H -3.120 -0.952 5.714; H -3.765 -2.553 6.150; H -2.627 -4.197 3.160; H -3.915 -4.210 4.391; H 3.120 0.952 -5.714; H 3.765 2.553 -6.150; H 2.627 4.197 -3.160; H 3.915 4.210 -4.391; H 5.076 2.769 0.911; H 3.621 2.929 1.924; H 4.685 1.803 -1.337; H 3.569 0.424 -1.401; H -5.076 -2.769 -0.911; H -3.621 -2.929 -1.924; H -4.685 -1.803 1.337; H -3.569 -0.424 1.401"}, "CuC10H20N2Se4 (the monomer)": {"search": "The learned potential OrbMol-v2 relaxed 40 shaken starts, with its groups turned and its ligands swung about the metal. DFT relaxed the shape that it has in the crystal's start, and the potential's lowest. They ended within 0.3 kJ/mol.", "net_unpaired_electrons": 1, "ligand_atoms_at_bonding_distance": "Cu has 4 Se", "dipole_D_in_r²SCAN": 0.02, "structure_Å": "Se -2.246 0.568 0.756; Se 0.538 1.364 1.946; Se -0.445 -0.895 -2.222; Se 2.152 -1.037 -0.479; Cu 0.000 0.000 0.000; N -1.940 2.195 3.069; N 1.940 -2.195 -3.069; C -1.330 1.505 2.105; C 1.330 -1.505 -2.105; C -3.974 1.161 4.049; C -0.914 4.370 3.687; C 4.321 -1.632 -3.497; C 0.571 -3.902 -4.243; C -3.405 2.266 3.163; C -1.183 2.925 4.097; C 3.331 -2.650 -2.936; C 1.256 -2.541 -4.324; H -3.573 1.219 5.072; H -5.069 1.250 4.106; H -3.729 0.174 3.630; H -0.314 4.400 2.767; H -1.852 4.920 3.513; H -0.358 4.890 4.481; H 5.349 -2.009 -3.393; H 4.135 -1.438 -4.564; H 4.242 -0.683 -2.948; H 0.082 -4.136 -5.201; H 1.293 -4.704 -4.025; H -0.195 -3.896 -3.455; H -3.812 2.195 2.144; H -3.659 3.262 3.560; H -0.238 2.387 4.265; H -1.768 2.879 5.029; H 3.412 -3.614 -3.463; H 3.525 -2.833 -1.868; H 2.014 -2.526 -5.124; H 0.524 -1.749 -4.540"}}}, "run_times": ["r²SCAN single point on a molecule, to choose its spin, in VASP, 3 runs (74 atoms): 196 to 415 s each on 32 vCPUs (AMD EPYC, Intel Xeon).", "rev-vdW-DF2 relaxation of a crystal and its cell in VASP (148 atoms): 1,846 s on 16 vCPUs (AMD EPYC).", "single points on a crystal, up to r²SCAN+rVV10, in VASP (148 atoms): 1,459 s on 16 vCPUs (AMD EPYC).", "single points on a crystal, up to PBE0, in VASP (148 atoms): 5,337 s on 32 vCPUs (AMD EPYC).", "rev-vdW-DF2 single point on a molecule in its crystal's shape, in VASP (74 atoms): 5,325 s on 32 vCPUs (AMD EPYC).", "a search of a molecule's shapes, with the learned potential OrbMol-v2, 4 runs (37 to 74 atoms): 49 to 338 s each on 8 vCPUs (AMD EPYC, Intel Xeon).", "rev-vdW-DF2 relaxation of a molecule in VASP, 2 runs (74 atoms): 2,864 to 5,962 s each on 32 vCPUs (AMD EPYC).", "single points on a molecule, up to r²SCAN+rVV10, in VASP (74 atoms): 7,067 s on 32 vCPUs (AMD EPYC).", "single points on a molecule, up to PBE0, in VASP (74 atoms): 5,891 s on 32 vCPUs (AMD EPYC).", "r²SCAN single point on a molecule, to choose its spin, in VASP, 2 runs (37 atoms): 104 to 336 s each on 16 vCPUs (AMD EPYC).", "rev-vdW-DF2 relaxation of a molecule in VASP, 2 runs (37 atoms): 1,044 to 1,054 s each on 16 vCPUs (AMD EPYC).", "single points on a molecule, up to r²SCAN+rVV10, in VASP (37 atoms): 1,309 s on 16 vCPUs (AMD EPYC).", "single points on a molecule, up to PBE0, in VASP (37 atoms): 679 s on 16 vCPUs (AMD EPYC)."]}